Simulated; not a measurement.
{"material": "amorphous In₅₃Ga₂₈Sn₁₂Hf₇ oxide", "nominal_atomic_percent": {"Ga": 10.79, "Hf": 2.7, "In": 20.42, "O": 61.46, "Sn": 4.62}, "how_its_cells_were_made": "The learned potential PET-MAD-S 1.6 cooled 6 melts of about 102 atoms (starting temperature 3100 to 3600 K) at 68 to 79 K/ps, with its pressure corrected to DFT's, to 45% of their starting temperature, and then to 300 K in a few ps. VASP, in r²SCAN+rVV10 without spin, then relaxed each glass's atoms and volume at 0 K. Springs kept the hot anions from pairing. So fast a quench leaves more disorder than a real glass has, and the composition may really crystallise or unmix.", "cell": "Number 4 of 6. One cell's values scatter about the glass's.", "atoms_in_the_cell": {"Ga": 11, "Hf": 3, "In": 21, "O": 64, "Sn": 5}, "structure": {"method": "A learned potential's quench, last relaxed in r²SCAN+rVV10 by our DFT code.", "cubic_cell_side_angstrom": 11.041, "positions_angstrom": {"Ga": [[3.01, 6.47, 6.14], [9.79, 9.99, 1.1], [7.9, 10.16, 6.48], [7.52, 3.95, 3.39], [10.77, 5.98, 7.92], [5.36, 4.51, 8.34], [9.73, 5.75, 4.61], [0.01, 7.78, 10.29], [4.94, 3.99, 5.52], [10.76, 0.41, 7.85], [0.48, 4.55, 11.01]], "Hf": [[2.59, 6.91, 9.24], [1.24, 6.73, 3.1], [0.97, 1.58, 10.51]], "In": [[2.97, 9.43, 4.25], [2.41, 3.6, 7.98], [0.08, 3.28, 5.84], [3.98, 7.71, 1.63], [0.27, 8.36, 6.07], [8.24, 8.64, 9.37], [2.56, 10.26, 7.78], [7.76, 6.25, 6.91], [10.55, 0.23, 4.47], [8.05, 2.62, 6.37], [5.93, 7.14, 4.0], [4.97, 1.13, 7.12], [2.02, 9.91, 0.79], [5.37, 8.26, 7.66], [0.95, 3.62, 2.77], [2.69, 1.54, 4.8], [5.98, 6.55, 10.54], [6.33, 0.75, 4.07], [5.17, 10.34, 10.33], [6.23, 2.53, 0.37], [8.88, 6.49, 1.4]], "O": [[10.34, 7.4, 3.67], [4.82, 2.12, 5.13], [10.3, 1.32, 9.42], [7.07, 9.9, 4.65], [4.75, 7.2, 5.89], [1.57, 3.44, 9.93], [10.04, 1.35, 6.33], [3.37, 8.32, 8.05], [6.36, 4.34, 10.01], [10.03, 6.69, 6.28], [9.18, 4.19, 5.56], [7.64, 7.88, 2.46], [8.52, 10.26, 10.84], [10.07, 7.8, 8.77], [4.23, 3.26, 0.77], [2.87, 0.26, 3.1], [0.44, 4.3, 7.58], [0.41, 2.83, 1.0], [5.74, 4.84, 4.05], [3.3, 4.66, 5.9], [6.4, 4.21, 6.69], [6.9, 0.76, 6.39], [1.02, 9.92, 4.75], [8.75, 10.63, 8.16], [4.44, 2.86, 8.09], [0.8, 5.49, 1.58], [8.88, 5.1, 3.01], [0.52, 2.03, 4.07], [10.23, 8.16, 0.85], [1.49, 6.82, 7.36], [6.13, 8.63, 9.72], [3.62, 5.32, 8.53], [2.05, 7.48, 4.89], [6.12, 6.31, 8.31], [0.76, 6.08, 9.83], [9.48, 9.61, 5.54], [3.92, 6.84, 10.74], [0.54, 9.84, 7.49], [7.68, 2.34, 4.23], [4.63, 10.54, 8.32], [4.07, 9.63, 0.79], [1.85, 2.27, 6.46], [7.4, 8.52, 7.27], [1.98, 8.42, 2.27], [1.61, 0.8, 8.73], [7.97, 6.86, 10.63], [7.79, 6.91, 4.93], [2.78, 0.86, 0.22], [3.18, 5.93, 2.8], [6.54, 3.87, 1.88], [1.66, 8.6, 10.22], [5.6, 1.11, 2.11], [3.06, 3.08, 3.1], [0.5, 5.0, 4.3], [3.5, 10.83, 5.9], [4.66, 8.63, 3.4], [6.3, 0.95, 10.04], [0.25, 10.95, 0.65], [9.69, 4.89, 0.04], [5.6, 6.33, 1.71], [8.98, 5.3, 8.29], [8.31, 2.47, 11.04], [8.08, 2.59, 8.43], [9.45, 10.32, 2.88]], "Sn": [[8.33, 0.94, 9.67], [3.67, 1.57, 1.83], [8.41, 4.12, 9.77], [4.61, 4.62, 2.26], [8.64, 8.71, 3.91]]}}, "density": {"method": "The volume that VASP's r²SCAN+rVV10 gave after the learned potential's quench.", "known_error": "It was 4% from the measured density (root mean square) in 45 oxide glasses and dense films.", "g_per_cm3": 6.58}, "thermal_conductivity": {"method": "Calculated by the harmonic theory of Allen and Feldman, in r²SCAN+rVV10 without spin, by our plane-wave PAW DFT code. That relaxed the cell's atoms again at its volume, to 0.003 eV/Å, and found its force constants by perturbation theory, at 500 eV and Γ. They were interpolated to 4×4×4 wavevectors, with the long-ranged forces of the Born charges. A mode's diffusivity sums its couplings to the others by the heat flux, and we gave that sum's delta function a Gaussian's standard deviation of 0.98 meV, which is four spacings of the lower half of the modes. The modes have Bose–Einstein statistics, and the structure is frozen at every temperature. Anharmonicity, the long free paths of sound waves, any electrons' heat and a film's interfaces are left out.", "known_error": "It usually reads low, and it failed its check on films. For about 55 bulk oxide glasses at room temperature, it gave a median 0.8 of the measured value, and 0.65 to 1.1 for eight in ten. About a quarter of those were measured as diffusivities, which we multiplied by our own heat capacities. For 19 oxide and nitride films the median was 0.8 too, but that range was 0.5 to 1.6, and it predicted the changes between one laboratory's films no better than assuming none. In–Zn and In–Ga–Zn oxides read 0.45 to 0.75, and no oxide of Hf or Zr could be checked. Other temperatures are nearly unchecked, and the cold values can be much lower still, as Si₃N₄'s was at 100 K.", "at_300_k_w_per_m_k": 0.771, "along_x_y_and_z_at_300_k_w_per_m_k": [0.741, 0.793, 0.779], "by_temperature_w_per_m_k": {"100 K": 0.423, "150 K": 0.562, "200 K": 0.659, "250 K": 0.725, "300 K": 0.771, "400 K": 0.827, "500 K": 0.858, "600 K": 0.876}}, "dielectric_response": {"method": "Perturbation theory in r²SCAN+rVV10 by our DFT code, on a shifted 2×2×2 mesh, with the ions' part from the harmonic modes at Γ. One soft mode can dominate that part in a cell.", "known_error": "These weren't themselves checked against measurements. In 356 oxide cells both constants were a median 2% above those of a method in VASP, whose static constant erred by about 25% against measured oxides. That one was 1.6 to 1.8 times too high for five of nine films with much La or Zr, and only 0.4 to 0.6 of the four highest measured constants, those of Nb₂O₅, SrTa₂O₆, LaLuO₃ and a bismuth borate.", "electronic_dielectric_constant": 4.16, "static_dielectric_constant": 15.0, "mean_born_charges_e": {"Ga": 3.02, "Hf": 5.13, "In": 3.27, "O": -2.14, "Sn": 3.89}}, "run_times": ["r²SCAN+rVV10 relaxation, perturbation theory with a field and Allen–Feldman sums in our DFT code (104 atoms): 740 s on 16 vCPUs (AMD EPYC)."]}